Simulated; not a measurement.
{"formula": "BiCuF6", "space_group": "R-3", "property": "relaxed structure and formation energy", "method": {"name": "r²SCAN+U (U = 3 eV on Cu)", "program": "dft", "known_error": "On oxides, oxysalts and halides of mono- and divalent Cu in our tests, each left out of the fit of its elements' energies, it missed measured formation enthalpies by 0.02 eV per atom on average. Its competing phases and elements may have used one too. Put on one zero, their energies agreed within 0.13 meV per atom in nine of ten, but about one magnetic run in fifty ended in another state."}, "notes": ["DFT took every step of the relaxation. No distortion of lower symmetry was looked for, except any that an order of spins or orbitals brings, so the crystal may be unstable against one.", "The values with spin–orbit coupling rest on a further run, with no atom moved and the spins started along c. All the others leave it out. In our tests on four compounds of Pb, formation energies lay 0.12 eV per atom below measured enthalpies on average without the coupling, and 0.03 below with it.", "The hull is built from a list of measured and predicted phases of these elements, in the same method. Most of those were relaxed by a learned potential and then loosely by DFT, which in a few left the potential's cell as it was.", "The energies of the metals with a U, and of O₂, F₂ and Cl₂, each have a shift that is fitted to measured formation enthalpies.", "The formation energy is relative to rhombohedral Bi, Cu's fitted energy and F₂'s fitted energy.", "Its gap is called direct or indirect in the zone of the magnetic cell, which is twice as large as the crystal's primitive cell and folds its bands.", "In our tests on five chlorides and bromides, the gap in r²SCAN with a U was up to 1.5 eV too narrow. We have tested no fluoride, whose gap may be several eV too narrow.", "r²SCAN+U can choose the wrong magnetic order, or give one to a crystal that really has none.", "Where Cu is beyond divalent, the gap and the moments can be false: r²SCAN with a U gave both to LaCuO₃, whose films are paramagnetic metals (Wang et al., arXiv:2504.07369, 2025)."], "caution": "Some of these results are doubtful; see the notes after them.", "values": {"formation_energy_eV_per_atom": -2.074, "energy_above_hull_meV_per_atom": 33, "band_gap_eV": 1.1, "gap_is_direct": false, "least_direct_gap_eV": 1.11, "density_g_per_cm3": 5.64, "volume_Å3_per_atom": 14.23, "magnetic_order": "antiferromagnetic", "kind_of_order_is_decided_in_this_method": true, "net_moment_μB_per_formula_unit": 0.0, "formation_energy_with_spin_orbit_eV_per_atom": -1.997, "band_gap_with_spin_orbit_eV": 1.05, "dimensions_of_bonding": 3, "is_polar": false, "nearest_neighbours_Å": {"Cu–F": 1.89, "Bi–F": 2.25}, "neighbours": {"Bi": "6 F at 2.25 Å [BiF₆ octahedron]", "Cu": "6 F at 1.89 Å [CuF₆ octahedron]", "F": "1 Cu at 1.89 Å and 1 Bi at 2.25 Å (Cu–F–Bi 137°)"}, "shortest_distances_of_other_pairs_Å": {"Bi–Cu": 3.86}, "lowest_mixture_of_other_formulas": [{"formula": "Bi2CuF12", "space_group": "P-1", "share_of_atoms": 0.469, "formation_energy_eV_per_atom": -1.967, "structure_is_by_analogy": true}, {"formula": "CuF2", "space_group": "P2_1/c", "share_of_atoms": 0.281, "formation_energy_eV_per_atom": -1.878, "structure_is_from": "the Materials Project"}, {"formula": "BiF3", "space_group": "Pnma", "share_of_atoms": 0.25, "formation_energy_eV_per_atom": -2.628, "structure_is_from": "the Materials Project"}], "energy_above_that_mixture_meV_per_atom": 33}, "structure": {"cell": {"a": 5.221, "c": 14.46}, "sites": [["Bi", "3a", 0, 0, 0], ["Cu", "3b", 0, 0, 0.5], ["F", "18f", 0.0372, 0.3744, 0.2431]], "relaxed_in": "r²SCAN+U (U = 3 eV on Cu)", "before_relaxation": {"source": "a calculated one, made by putting other elements into a structure from the Materials Project or the Crystallography Open Database and relaxing it with the learned potential PET-OMat", "space_group": "R-3", "cell": {"a": 5.625, "c": 14.53}, "sites": [["Bi", "3a", 0, 0, 0], ["Cu", "3b", 0, 0, 0.5], ["F", "18f", 0.0244, 0.4211, 0.2446]]}}, "notes_on_the_results": {"notes": ["Another structure of this formula, one from OQMD in space group Fm-3m, lies 20 meV per atom above the crystal.", "In its magnetic order, a distortion strains the crystal by up to 0.2%, which is averaged out in the structure that is given.", "Occupations of the d shells' natural orbitals, out of 1 for each spin, with U = 3 eV on Cu: Cu, majority 0.99 × 5 and minority 0.99 × 3, 0.43 × 2."]}, "run_times": {"relaxation_and_ground_state": ["The learned potential PET-MAD, first guess at the structure, which DFT may not use (8 atoms): 13 s on 4 vCPUs (Intel Xeon).", "r²SCAN+U single point, 3 runs (8 atoms, 4×4×4 k-mesh, spin-polarised): 14 to 46 s each on 4 vCPUs (AMD EPYC), summing to 94 s.", "r²SCAN+U search for the lowest filling of the orbitals, 3 runs (8 atoms, spin-polarised, light settings): from 43 s (3×3×3 k-mesh) to 52 s (25 k-points) on 4 vCPUs (AMD EPYC), summing to 2.3 min.", "r²SCAN+U single point, 18 runs: from 6 s (8 atoms, 196 k-points, light settings) to 20 s (8 atoms, 100 k-points, spin-polarised) on 4 vCPUs (AMD EPYC), summing to 4.2 min.", "r²SCAN+U single point, 35 runs (spin-polarised): from 7 s (16 atoms, 108 k-points, light settings) to 34 s (8 atoms, 810 k-points) on 16 vCPUs (AMD EPYC), summing to 8.8 min.", "r²SCAN+U relaxation, 11 runs (spin-polarised): from 9 s (8 atoms, 196 k-points, 6 steps) to 73 s (16 atoms, 168 k-points, 9 steps) on 16 vCPUs (AMD EPYC), summing to 6.1 min.", "r²SCAN+U relaxation, 2 runs (8 atoms, spin-polarised): 12 s (98 k-points, 2 steps) and 16 s (4×4×4 k-mesh, 7 steps) on 4 vCPUs (AMD EPYC).", "r²SCAN+U single point with band energies, 3 runs (16 atoms, spin-polarised): from 10 s (32 k-points, bands at 12 k-points) to 33 s (168 k-points, bands at 133 k-points) on 16 vCPUs (AMD EPYC), summing to 59 s.", "r²SCAN+U+SOC single point with band energies (16 atoms, 32 k-points, bands at 12 k-points): 78 s on 16 vCPUs (AMD EPYC).", "Together these used 5.2 vCPU-hours."]}}